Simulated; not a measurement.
{"formula": "Ti2Nb3Ru", "space_group": "P6_3/mmc", "property": "optical response and colour of a metal", "method": {"name": "r²SCAN", "program": "dft", "known_error": "In our tests on 21 metals, its reflectance near 633 nm missed the measured one by 4 percentage points in the median, but by 19 to 28 in copper, TiN and AuAl₂, and in an earlier test by 38 in VN."}, "notes": ["The spectrum is that of independent particles, without local fields or spin–orbit coupling. The free electrons' damping isn't calculated, but taken as 0.1 eV. The transitions between bands are smeared by 0.1 eV, and their lifetimes, which would smooth peaks and dips, are left out.", "A reflectance is a flat surface's at normal incidence, and the colour is that of its mirror reflection in daylight. They and ε are means over polarisations. The film is free-standing and has that mean ε, and the sunlight is AM1.5G. The sphere is far smaller than the wavelength, and a value for a range is a mean over photon energy. The dip is the lowest clear local minimum from 390 to 750 nm, and its place is only rough.", "The lowest plasmon is taken as the first energy at which ε₁ rises through zero with an ε₂ under 2, or under 5 if that zero is sharp. The strongest peak of energy loss can lie far higher. Over 8 eV ε₁ often grazes zero, so the plasmon can be many eV wide, and another zero could have counted. Its energy hasn't been tested against measurement."], "values": {"unscreened_plasma_energy_of_free_electrons_eV": 3.12, "least_unscreened_plasma_energy_over_polarisations_eV": 2.42, "polarisation_of_plasmon_and_onset": "across c", "lowest_plasmon_eV": 18.25, "interband_onset_eV": null, "reflectance_percent": {"450 nm": 54, "550 nm": 56, "633 nm": 62, "650 nm": 63}, "permittivity_at_633_nm": {"ε1": -5.4, "ε2": 25}, "dip_in_reflectance": {"wavelength_nm": 450, "reflectance_percent": 54}, "interband_ε2": {"0.5 eV": 76, "0.75 eV": 67, "1 eV": 63, "1.25 eV": 62, "1.5 eV": 49, "2 eV": 24, "3 eV": 22, "5 eV": 10}, "plasmonic_quality_−ε1/ε2_at_633_nm": 0.22, "colour_CIELAB": {"L*": 80, "a*": 2, "b*": 2, "C*": 3}, "sunlight_absorbed_by_an_opaque_piece_percent": 36, "daylight_through_a_10_nm_film_percent": 18, "width_of_hyperbolic_range_eV": 0.0, "absorption_of_a_small_sphere_in_water_um2_per_um3": {"400 to 700 nm": 11, "700 to 1350 nm": 2.9}, "mean_interband_ε2_from_800_to_2500_nm": 64}, "structure": {"cell": {"a": 5.465, "c": 8.244}, "sites": [["Ti", "4f", "1/3", "2/3", 0.0616], ["Nb", "6h", 0.8307, 0.6614, 0.25], ["Ru", "2a", 0, 0, 0]], "relaxed_in": "r²SCAN", "starting_structure": "a guess, made by putting other elements into a known structure and scaling its cell"}, "ground_state": {"method": "r²SCAN", "program": "dft", "energy_above_hull_meV_per_atom": 225, "magnetic_order": "none"}, "notes_on_the_results": {"notes": ["The free electrons' plasma energy is 3.12 eV (3.4 across c and 2.4 along c). The plasmon is given for light polarised across c, where the crystal conducts best. That polarisation's ε₁ first rises through zero at 0.41 eV, but with an ε₂ of 94 that is too damped to count as a plasmon. The lowest zero that is sharp, or has little loss, is the plasmon at 18.25 eV.", "For light polarised across c, the ε₂ of the transitions between bands is already over 1 at 0.3 eV, the lowest energy that is looked at, so no onset is given. A clear window, in which it stays under 1 just above the plasmon, is looked for only where the plasmon lies under 5 eV.", "The absorption of a small sphere of it in water has no strong, clear peak between 0.5 and 5 eV, but rises to 43 μm² per μm³ by 5 eV. The sphere's plasmon needs ε₁ near −3.5 and a small ε₂.", "From 2.41 eV to 3.31 eV, ε₁ is negative for one polarisation and positive for another, and that is the widest of several such stretches. But to count as hyperbolic it has to be larger in size than ε₂ in both, and no such range is 0.05 eV wide. Within that stretch it comes nearest at 2.74 eV, where ε is 3.0 + 21i across c and −3.2 + 23i along c."]}, "run_times": {"this_property": ["r²SCAN single point with independent-particle optics (12 atoms, 384 k-points, 204 bands, k·p interpolation between the k-points): 2.2 min on 4 vCPUs (AMD EPYC)."]}}